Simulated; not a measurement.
{"formula": "Fe3Al2Si3", "space_group": "P-1", "property": "band gap", "method": {"name": "HSE06, without phonons or spin–orbit coupling, but for the values that name the coupling", "program": "dft", "known_error": "In our tests on eight compounds of Cr, Fe, Co or Ni without moments, HSE06's gap was always wider than the measured one, by 0.5 to 2.3 eV, about as much as it lay above plain r²SCAN's."}, "notes": ["HSE06's band edges were sought on its k-mesh, at points where the ground state's bands lie at or near their edges, and where its own levels pointed to a narrower gap. So a place that symmetry doesn't fix is usually taken from those bands, and is only rough.", "Coordinates of k are in the reciprocal axes of the conventional cell."], "values": {"band_gap_eV": 1.0, "gap_type": "indirect", "valence_top_at": "near k = (−0.35, 0.35, 0.05)", "conduction_bottom_at": "near k = (−0.51, 0.39, 0.52)", "least_direct_gap_eV": 1.16, "least_direct_gap_at": "near k = (−0.35, 0.34, 0.12)", "band_gap_with_spin_orbit_eV": 1.0}, "measured": ["Measured: band gap 0.18 eV (polycrystal, Arrhenius plot of resistivity)."], "structure": {"cell": {"a": 4.561, "b": 6.27, "c": 7.392, "alpha": 101.85, "beta": 106.78, "gamma": 100.58}, "sites": [["Fe", "2i", 0.0393, 0.2914, 0.4143], ["Fe", "2i", 0.1345, 0.3181, 0.0569], ["Fe", "2i", 0.3645, 0.028, 0.2328], ["Al", "2i", 0.0503, 0.6443, 0.272], ["Al", "2i", 0.4135, 0.6749, 0.0512], ["Si", "2i", 0.1802, 0.9771, 0.8876], ["Si", "2i", 0.2752, 0.0411, 0.5322], ["Si", "2i", 0.4582, 0.587, 0.6521]], "relaxed_in": "r²SCAN", "starting_structure": "a measured one from the Crystallography Open Database"}, "ground_state": {"method": "r²SCAN", "program": "dft", "energy_above_hull_meV_per_atom": 0, "band_gap_eV": 0.41, "magnetic_order": "none"}, "notes_on_the_results": {"notes": ["Spin–orbit coupling doesn't change the gap in r²SCAN on this structure, and so is taken not to change HSE06's."]}, "run_times": {"this_property": ["HSE06 single point with band energies (16 atoms, 96 k-points, bands at 4 k-points): 3.1 min on 16 vCPUs (AMD EPYC).", "r²SCAN+SOC single point with band energies (16 atoms, 96 k-points, with a search for the band edges): 4.6 min on 16 vCPUs (AMD EPYC).", "Together these used 2.0 vCPU-hours.", "Of these, the runs added for a study of the band edges with spin–orbit coupling used 73 vCPU-minutes."]}}